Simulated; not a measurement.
{"material": "amorphous Si₃₄Te₆₆", "family": "selector and phase-change alloys", "design": {"base": "Te", "second": "Si", "second_percent": 34, "third": null, "third_percent": 0, "fourth": null, "fourth_percent": 0}, "nominal_atomic_percent": {"Si": 34.0, "Te": 66.0}, "method": "One cell of this glass, which learned potentials quenched from the melt and DFT then relaxed. One cell's values scatter about the glass's. The melts were cooled under a load, which was chosen to bring six trial glasses near their measured densities. So fast a quench leaves more disorder than a real glass has, and the composition may really crystallise or unmix. VASP then calculated the cells in r²SCAN+rVV10 at one k-point, without spin. A cell counts as relaxed if no force is over 0.15 eV/Å. A learned potential proposes how the ions follow a strain or a field, and directions in which it slides are pinned. That can leave one cell's modulus a fifth too high. The moduli are Voigt's averages, an upper bound. Neighbours are counted within 0.4 Å of the sum of their covalent radii but not across four-membered rings, and their means are over the atoms. The mean bond length averages each kind of bond's median. The formation energy is from the elements' crystals and molecules, whose runs had their own cutoff and k-meshes, with no correction. The electrons' responses are plain r²SCAN's. The spectrum is of independent electrons on a finer mesh, with the empty bands raised by HSE06's shift. Tauc's line is fitted where α is 100,000 to 400,000 per cm. The index is at 1550 nm, from that spectrum alone. The index leaves out the defects' absorption, below the Tauc gap or under 0.25 eV in r²SCAN. A nearly gapless cell's index can be a fifth from the others'.", "check_against_measurements": {"summary": "Against measurements on chalcogenide films and glasses, this method's mean error, and its root-mean-square error in a change, were: density 3% low and 4% (32 cases, and 1 with no value); Young's modulus 14% low and 20% (32 cases); index 7% high and 11% (18 cases); dielectric constant κ 4% high and 24% (8 cases, and 2 with no value); Tauc gap 22% low and 29% (27 cases). Over amorphous materials of all sorts, they were 1% high and 2% for 50 bond lengths, and 1% high and 13% for 53 coordination numbers. Between like materials the Tauc gap did no better than predicting no change. There were too few cases to judge dielectric constant κ. No formation energy or thermal conductivity was compared.", "properties": {"density": {"bar": "met", "least_change_taken_as_resolved": "10%"}, "Young's modulus": {"bar": "missed, with an error in a change of 20%, against a bar of 13% and 44% for predicting no change", "least_change_taken_as_resolved": "22%"}, "refractive index": {"bar": "missed, with an error in a change of 11%, against a bar of 3.5% and 22% for predicting no change", "least_change_taken_as_resolved": "13%"}, "mean bond length": {"bar": "missed, with an error in a change of 2.7% among films, against a bar of 2% and 22% for predicting no change", "least_change_taken_as_resolved": "4%"}, "mean coordination number": {"bar": "missed, with an error in a change of 13% (15% among films), against a bar of 10% and 69% for predicting no change", "least_change_taken_as_resolved": "17%"}}, "failed": {"Tauc gap, between like materials": "an error in a change of 29%, against a bar of 9% and 24% for predicting no change"}}, "atoms_in_the_cell": {"Si": 34, "Te": 66}, "density_g_per_cm3": 4.362, "youngs_modulus_gpa": 17.17, "mean_coordination": 2.74, "mean_bond_length_angstrom": 2.547, "formation_energy_ev_per_atom": 0.024, "static_dielectric_constant": 10.761, "refractive_index": 2.95, "tauc_gap_ev": 1.232, "bulk_modulus_gpa": 12.465, "shear_modulus_gpa": 6.758, "electronic_dielectric_constant": 8.26, "hse06_gap_between_levels_at_gamma_ev": 1.188, "failures": [], "structure_from_the_learned_potential": {"cubic_cell_side_angstrom": 15.221, "positions_angstrom": {"Si": [[4.264, 12.916, 14.522], [7.11, 8.324, 8.59], [13.35, 5.487, 9.455], [10.918, 1.702, 3.597], [13.991, 12.337, 10.11], [15.027, 14.24, 7.179], [5.137, 14.857, 11.789], [4.451, 0.087, 15.039], [0.154, 11.172, 13.152], [2.232, 12.161, 0.215], [5.005, 6.568, 15.016], [14.061, 7.675, 3.607], [9.302, 2.7, 13.017], [12.275, 3.837, 12.831], [11.431, 9.429, 2.115], [8.484, 7.809, 0.956], [9.464, 0.138, 2.568], [15.134, 6.403, 6.673], [9.362, 10.87, 9.698], [7.186, 2.764, 4.071], [4.684, 3.977, 5.769], [3.295, 5.845, 8.814], [8.463, 0.823, 14.151], [5.029, 5.776, 7.239], [1.39, 4.951, 7.737], [11.92, 0.471, 5.348], [4.978, 9.025, 7.899], [3.656, 14.376, 3.163], [12.272, 11.074, 11.085], [1.41, 13.192, 5.849], [5.333, 9.779, 1.871], [3.189, 5.879, 12.554], [2.581, 12.371, 2.558], [7.251, 0.892, 2.623]], "Te": [[4.674, 7.771, 5.745], [0.913, 8.02, 5.037], [3.523, 4.571, 14.694], [6.487, 1.781, 0.337], [2.866, 0.953, 1.59], [13.933, 9.337, 1.703], [4.924, 7.696, 12.777], [14.918, 5.915, 14.653], [9.406, 13.372, 4.089], [8.397, 14.756, 7.703], [3.767, 4.242, 10.715], [12.773, 2.317, 1.984], [12.174, 6.048, 11.623], [11.415, 9.446, 9.329], [8.739, 8.883, 6.803], [7.864, 1.641, 9.906], [5.352, 0.576, 9.467], [11.023, 0.265, 7.666], [14.414, 7.664, 8.71], [11.208, 10.34, 4.441], [6.228, 2.055, 6.288], [14.26, 5.374, 2.692], [7.479, 9.014, 2.916], [11.498, 4.87, 7.92], [11.223, 1.897, 11.541], [7.185, 5.79, 8.553], [8.525, 11.695, 7.441], [12.099, 7.84, 5.268], [15.211, 3.761, 9.504], [14.567, 3.319, 13.795], [13.114, 10.028, 13.224], [0.874, 6.918, 12.307], [0.872, 11.145, 10.725], [10.19, 11.044, 0.632], [9.542, 3.772, 4.128], [14.132, 14.785, 10.797], [7.363, 3.766, 11.916], [13.511, 12.256, 7.628], [6.036, 11.186, 15.102], [10.245, 12.586, 11.327], [3.632, 1.244, 12.981], [14.085, 1.26, 6.43], [10.642, 7.028, 1.933], [3.8, 7.788, 1.615], [3.212, 14.899, 5.574], [13.267, 4.861, 5.642], [10.262, 14.848, 0.218], [4.788, 11.53, 7.71], [1.147, 14.974, 9.215], [2.233, 3.327, 5.964], [7.305, 14.171, 12.905], [6.138, 13.893, 3.08], [5.543, 4.594, 3.444], [4.147, 10.844, 3.823], [0.234, 13.366, 14.479], [12.356, 13.738, 3.772], [1.877, 9.847, 14.447], [10.546, 4.168, 14.661], [14.453, 0.2, 2.604], [3.164, 8.275, 9.528], [7.523, 9.5, 10.786], [7.319, 5.674, 0.294], [2.029, 11.16, 7.244], [9.138, 9.174, 14.141], [0.358, 12.29, 3.729], [4.092, 12.59, 11.999]]}}, "structure_relaxed_by_dft": {"cubic_cell_side_angstrom": 15.282, "positions_angstrom": {"Si": [[4.331, 12.962, 14.61], [7.076, 8.396, 8.597], [13.383, 5.604, 9.596], [10.88, 1.96, 3.698], [14.073, 12.381, 10.071], [15.125, 14.341, 7.149], [5.225, 14.894, 11.885], [4.484, 0.065, 15.155], [0.201, 11.289, 13.12], [2.294, 12.237, 0.217], [5.04, 6.664, 15.056], [13.973, 7.319, 3.601], [9.197, 2.75, 12.999], [12.208, 3.897, 12.819], [11.601, 9.369, 2.102], [8.499, 7.938, 0.929], [9.601, 0.286, 2.605], [15.077, 6.086, 6.751], [9.4, 10.952, 9.641], [7.093, 2.751, 4.086], [4.662, 3.865, 5.998], [3.179, 5.821, 8.89], [8.51, 0.871, 14.207], [4.952, 5.743, 7.363], [1.302, 4.781, 7.925], [11.997, 0.637, 5.308], [4.906, 9.011, 7.95], [3.82, 14.399, 3.161], [12.353, 11.123, 11.033], [1.438, 13.258, 5.84], [5.382, 9.893, 1.918], [3.185, 5.906, 12.634], [2.661, 12.452, 2.561], [7.33, 0.912, 2.626]], "Te": [[4.596, 7.7, 5.816], [0.96, 7.198, 4.779], [3.525, 4.679, 14.823], [6.527, 1.766, 0.35], [2.953, 0.971, 1.684], [14.11, 8.912, 1.667], [4.964, 7.708, 12.772], [15.003, 5.748, 14.666], [9.638, 13.559, 4.072], [8.564, 14.81, 7.806], [3.681, 4.239, 10.8], [12.674, 2.79, 1.935], [12.18, 6.178, 11.734], [11.436, 9.49, 9.298], [8.732, 8.924, 6.818], [7.881, 1.674, 9.936], [5.405, 0.509, 9.549], [11.182, 0.349, 7.652], [14.53, 7.662, 8.63], [11.521, 10.317, 4.417], [6.327, 2.007, 6.364], [14.531, 4.833, 3.083], [7.552, 9.131, 2.94], [11.382, 5.112, 8.206], [11.133, 1.989, 11.523], [7.086, 5.861, 8.702], [8.588, 11.799, 7.385], [12.128, 7.708, 5.312], [15.077, 3.713, 9.679], [14.456, 3.205, 13.758], [13.24, 10.11, 13.175], [0.844, 6.945, 12.455], [0.94, 11.254, 10.692], [10.429, 11.072, 0.657], [9.347, 3.96, 4.07], [14.179, 14.822, 10.784], [7.237, 3.779, 11.921], [13.602, 12.341, 7.579], [6.135, 11.313, 15.248], [10.341, 12.641, 11.298], [3.695, 1.214, 13.081], [14.227, 1.305, 6.361], [10.613, 7.047, 1.928], [3.839, 7.933, 1.573], [3.45, 14.74, 5.629], [13.005, 4.691, 5.959], [10.427, 15.166, 0.235], [4.663, 11.497, 7.728], [1.142, 15.069, 9.22], [2.331, 2.951, 6.486], [7.428, 14.237, 12.963], [6.32, 13.934, 3.027], [5.313, 4.486, 3.6], [4.137, 10.857, 3.875], [0.352, 13.479, 14.457], [12.479, 14.273, 3.414], [1.875, 9.947, 14.479], [10.431, 4.322, 14.564], [14.613, 0.855, 2.349], [3.082, 8.252, 9.585], [7.558, 9.604, 10.771], [7.306, 5.777, 0.386], [1.918, 11.143, 7.166], [9.266, 9.299, 14.189], [0.412, 12.645, 3.611], [4.204, 12.611, 12.09]]}}, "run_times": ["melt and quench on a learned NEP in LAMMPS, and an anneal on PET-MAD-S 1.6, 6 runs (100 atoms): 992 to 1,438 s each on 4 vCPUs (AMD EPYC).", "r²SCAN+rVV10 relaxation in VASP, 6 runs (100 atoms): 661 to 2,098 s each on 16 vCPUs (AMD EPYC, Intel Xeon).", "r²SCAN response to a field in VASP, 4 runs (100 atoms): 1,040 to 3,485 s each on 16 vCPUs (AMD EPYC, Intel Xeon).", "r²SCAN+rVV10 force constants in VASP, 4 runs (100 atoms): 729 to 1,622 s each on 16 vCPUs (AMD EPYC, Intel Xeon).", "r²SCAN+rVV10 elastic constants in VASP, 6 runs (100 atoms): 827 to 1,569 s each on 16 vCPUs (AMD EPYC, Intel Xeon).", "HSE06 levels in VASP, 4 runs (100 atoms): 139 to 400 s each on 16 vCPUs (AMD EPYC, Intel Xeon).", "r²SCAN optical spectrum in VASP, 4 runs (100 atoms): 424 to 1,077 s each on 16 vCPUs (AMD EPYC, Intel Xeon)."]}